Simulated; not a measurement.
{"formula": "SnSi2O6", "space_group": "C2/c", "property": "phonon spectrum", "method": {"name": "harmonic phonons by finite displacements in r²SCAN", "program": "The DFT code for the forces and phonopy 4.13 for the interpolation, with our own scripts for the force constants and sums", "known_error": "In our tests of r²SCAN on insulators without moments, the highest optical frequency at Γ, without any longitudinal shift, was typically 1.3% from the measured one (91 crystals) and the entropy at 298 K 1.2% (62), with nine in ten within about 6 and 4%, but one soft polar mode was 30% too low."}, "notes": ["The force constants are from frozen waves at 6 distinct wavevectors, on a superlattice that is at least 10 Å across.", "The LO–TO splitting is from Born charges and ε∞ found by perturbation theory with r²SCAN.", "The optical frequencies at Γ are without the shift of the longitudinal modes.", "The sums over the modes are given whether or not the crystal survives to each temperature, and leave out anharmonicity and thermal expansion.", "An instability between the calculated wavevectors could be missed, as could a weak one to a uniform strain.", "The Debye temperature is that of a Debye spectrum with the same mean frequency, and can lie far from the usual one, which rests on the sound waves.", "The dispersion's lines are in the reciprocal axes of the conventional cell, and run from Γ up to the wave that doubles the primitive cell. A point with * is interpolated, which is least sure for the lowest branches, and can make a real mode imaginary. At ζ = 0 the longitudinal modes have their shift for that direction.", "Wavevectors q are in the reciprocal axes of the conventional cell.", "The values leave out spin–orbit coupling.", "The remaining notes are on the crystal's structure and ground state.", "The gap in r²SCAN is typically 20 to 30% too narrow, by our tests."], "structure": {"cell": {"a": 9.703, "b": 8.918, "c": 5.355, "beta": 109.58}, "sites": [["Sn", "4e", 0, 0.1085, 0.25], ["Si", "8f", 0.1982, 0.4163, 0.2387], ["O", "8f", 0.1195, 0.0689, 0.6461], ["O", "8f", 0.143, 0.4934, 0.462], ["O", "8f", 0.1474, 0.2452, 0.1973]], "relaxed_in": "r²SCAN", "starting_structure": "a calculated one from the Materials Project"}, "values": {"has_imaginary_modes": false, "highest_frequency_cm-1": 1210, "optical_frequencies_at_gamma_cm-1": [126, 129, 130, 146, 155, 164, 171, 196, 212, 216, 222, 233, 268, 292, 295, 304, 332, 349, 368, 371, 374, 389, 393, 393, 412, 460, 465, 492, 503, 505, 554, 563, 571, 589, 595, 642, 683, 778, 797, 805, 808, 838, 905, 1010, 1033, 1051, 1057, 1071, 1076, 1117, 1121], "highest_longitudinal_frequency_at_gamma_cm-1": 1210, "frequencies_at_zone_boundary_cm-1": {"q = (1/2, 1/2, 1/2)": [64, 104, 113, 135, 140, 156, 164, 169, 197, 197, 226, 228, 234, 261, 263, 281, 282, 299, 299, 309, 328, 334, 369, 380, 383, 399, 431, 443, 449, 450, 497, 513, 513, 535, 564, 578, 588, 605, 702, 705, 726, 731, 790, 792, 875, 879, 1017, 1018, 1046, 1064, 1126, 1127, 1145, 1156], "q = (1, 0, 0)": [67, 78, 121, 127, 131, 146, 150, 153, 156, 197, 212, 214, 231, 232, 252, 267, 293, 299, 304, 338, 343, 365, 371, 382, 384, 400, 401, 411, 436, 443, 481, 492, 506, 555, 556, 561, 578, 617, 664, 696, 777, 804, 810, 811, 837, 955, 997, 1028, 1029, 1071, 1075, 1113, 1143, 1146], "q = (1/2, 1/2, 0)": [70, 76, 104, 115, 125, 133, 135, 161, 172, 184, 186, 197, 226, 253, 255, 258, 278, 312, 315, 321, 356, 358, 375, 377, 385, 386, 399, 417, 439, 464, 492, 493, 528, 546, 559, 566, 585, 609, 659, 685, 773, 807, 811, 837, 865, 900, 1003, 1029, 1071, 1074, 1076, 1082, 1122, 1171], "q = (0, 0, 1/2)": [95, 95, 102, 102, 146, 146, 171, 171, 180, 180, 236, 236, 244, 244, 275, 275, 286, 286, 312, 312, 318, 318, 365, 365, 405, 405, 436, 436, 454, 454, 507, 507, 528, 528, 573, 573, 601, 601, 705, 705, 719, 719, 807, 807, 869, 869, 1025, 1025, 1042, 1042, 1121, 1121, 1160, 1160], "q = (1, 0, 1/2)": [120, 120, 125, 125, 142, 142, 168, 168, 207, 207, 243, 243, 250, 250, 277, 277, 287, 287, 306, 306, 316, 316, 372, 372, 393, 393, 432, 432, 455, 455, 489, 489, 531, 531, 566, 566, 596, 596, 693, 693, 732, 732, 802, 802, 874, 874, 1008, 1008, 1070, 1070, 1130, 1130, 1141, 1141]}, "dispersion_cm-1": {"(ζ, 0, 0)": {"ζ = 0": [0, 0, 0, 126, 130, 131, 145, 155, 164, 171, 196, 212, 216, 233, 236, 268, 292, 304, 322, 332, 349, 371, 374, 376, 389, 393, 395, 412, 460, 465, 493, 503, 505, 554, 563, 571, 589, 595, 658, 683, 778, 805, 808, 838, 905, 928, 1010, 1033, 1057, 1071, 1076, 1092, 1117, 1121], "ζ = 1/2*": [60, 69, 104, 110, 124, 138, 141, 162, 168, 177, 188, 214, 216, 244, 246, 266, 280, 313, 314, 339, 354, 360, 374, 380, 387, 387, 405, 410, 436, 468, 486, 500, 504, 556, 556, 565, 586, 604, 664, 685, 773, 807, 812, 836, 861, 943, 1003, 1033, 1038, 1071, 1075, 1113, 1125, 1135], "ζ = 1": [67, 78, 121, 127, 131, 146, 150, 153, 156, 197, 212, 214, 231, 232, 252, 267, 293, 299, 304, 338, 343, 365, 371, 382, 384, 400, 401, 411, 436, 443, 481, 492, 506, 555, 556, 561, 578, 617, 664, 696, 777, 804, 810, 811, 837, 955, 997, 1028, 1029, 1071, 1075, 1113, 1143, 1146]}, "(0, ζ, 0)": {"ζ = 0": [0, 0, 0, 126, 129, 130, 145, 164, 171, 179, 196, 212, 216, 222, 235, 268, 292, 295, 304, 332, 349, 368, 371, 374, 389, 393, 393, 436, 465, 471, 492, 505, 520, 554, 563, 571, 589, 626, 641, 683, 778, 797, 805, 808, 838, 905, 1010, 1051, 1057, 1071, 1074, 1076, 1121, 1210], "ζ = 1/2*": [53, 83, 116, 118, 129, 133, 140, 145, 169, 171, 199, 215, 223, 230, 256, 260, 288, 301, 318, 320, 346, 370, 371, 380, 389, 389, 397, 422, 452, 453, 489, 493, 530, 540, 561, 566, 584, 622, 657, 690, 778, 801, 807, 808, 839, 928, 1004, 1039, 1046, 1072, 1075, 1092, 1119, 1193], "ζ = 1": [67, 78, 121, 127, 131, 146, 150, 153, 156, 197, 212, 214, 231, 232, 252, 267, 293, 299, 304, 338, 343, 365, 371, 382, 384, 400, 401, 411, 436, 443, 481, 492, 506, 555, 556, 561, 578, 617, 664, 696, 777, 804, 810, 811, 837, 955, 997, 1028, 1029, 1071, 1075, 1113, 1143, 1146]}, "(0, 0, ζ)": {"ζ = 0": [0, 0, 0, 126, 129, 130, 145, 155, 164, 171, 204, 212, 216, 231, 233, 268, 292, 299, 304, 332, 349, 368, 371, 374, 389, 393, 408, 412, 460, 465, 503, 505, 554, 560, 563, 582, 589, 595, 642, 683, 778, 805, 808, 819, 838, 905, 1010, 1033, 1051, 1057, 1076, 1117, 1121, 1178], "ζ = 1/4*": [51, 62, 89, 117, 150, 150, 159, 171, 189, 192, 200, 210, 218, 248, 259, 259, 272, 299, 300, 312, 334, 360, 364, 372, 401, 405, 406, 426, 455, 475, 503, 508, 538, 541, 568, 581, 595, 598, 656, 687, 755, 777, 807, 815, 845, 895, 1017, 1035, 1036, 1053, 1098, 1123, 1134, 1175], "ζ = 1/2": [95, 95, 102, 102, 146, 146, 171, 171, 180, 180, 236, 236, 244, 244, 275, 275, 286, 286, 312, 312, 318, 318, 365, 365, 405, 405, 436, 436, 454, 454, 507, 507, 528, 528, 573, 573, 601, 601, 705, 705, 719, 719, 807, 807, 869, 869, 1025, 1025, 1042, 1042, 1121, 1121, 1160, 1160]}}, "density_of_states": {"bin_width_cm-1": 100, "percent_of_modes": [3, 16, 14, 15, 10, 11, 5, 5, 6, 1, 8, 6, 0]}, "mean_frequency_cm-1": 505, "mean_frequency_by_element_cm-1": {"Sn": 212, "Si": 594, "O": 525}, "debye_temperature_of_the_mean_frequency_K": 969, "widest_gap_cm-1": 42, "branch_groups": [{"branches": 38, "range_cm-1": [0, 626], "kinetic_energy_percent": {"O": 67, "Si": 17, "Sn": 16}}, {"branches": 8, "range_cm-1": [641, 955], "kinetic_energy_percent": {"O": 55, "Si": 44}}, {"branches": 8, "range_cm-1": [997, 1210], "kinetic_energy_percent": {"O": 75, "Si": 25}}], "zero_point_energy_meV_per_atom": 94.0, "vibrational_free_energy_meV_per_atom": {"50 K": 94, "100 K": 93, "200 K": 87, "298 K": 75, "600 K": 7, "1000 K": -134}, "vibrational_entropy_J_per_K_mol_atoms": {"50 K": 0.7, "100 K": 3.1, "200 K": 9.0, "298 K": 14.6, "600 K": 27.8, "1000 K": 39.4}, "isochoric_heat_capacity_J_per_K_mol_atoms": {"50 K": 1.8, "100 K": 5.6, "200 K": 11.8, "298 K": 15.9, "600 K": 21.5, "1000 K": 23.5}, "isochoric_specific_heat_at_298_K_J_per_g_K": 0.527, "mean_on_site_force_constant_N_per_m": {"Sn": 454, "Si": 743, "O": 353}, "rms_displacement_along_one_axis_at_298_K_Å": {"Sn": 0.061, "Si": 0.065, "O": 0.085}, "rms_displacement_along_one_axis_at_0_K_Å": {"Sn": 0.031, "Si": 0.04, "O": 0.056}, "rms_displacement_by_axis_at_298_K_Å": {"Sn": {"a": 0.059, "b": 0.061, "c": 0.062}, "Si": {"a": 0.063, "b": 0.07, "c": 0.061}, "O": {"a": 0.079, "b": 0.09, "c": 0.084}}}, "ground_state": {"method": "r²SCAN", "program": "dft", "energy_above_hull_meV_per_atom": 52, "magnetic_order": "none"}, "notes_on_the_results": {"notes": ["The zone's boundary is listed only where a wave doubles the cell. The softest mode there has 57% of its kinetic energy on Sn, 32% on O and 11% on Si. O moves furthest."]}, "run_times": {"this_property": ["r²SCAN single point, 29 runs (18 atoms, 64 k-points): 17 to 31 s each on 4 vCPUs (AMD EPYC), summing to 10 min.", "r²SCAN single point, 96 runs (36 atoms, 32 k-points): 9 to 19 s each on 16 vCPUs (AMD EPYC), summing to 22 min.", "r²SCAN DFPT permittivity and Born charges with their ground state (18 atoms, 45 k-points, further k-points of its own for the field's response): 17 s on 16 vCPUs (AMD EPYC).", "phonopy, phonon spectrum and thermal properties from given force constants (18 atoms): 6 s on 4 vCPUs (AMD EPYC).", "phonopy, phonon density of states from given force constants (18 atoms): 4 s on 4 vCPUs (AMD EPYC).", "phonopy, phonon dispersion from given force constants (18 atoms): 2 s on 4 vCPUs (AMD EPYC).", "Together these used 6.7 vCPU-hours."]}}